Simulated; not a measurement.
{"formula": "Y4Pd2InGe4", "space_group": "C2/m", "property": "Bader charges", "method": {"name": "r²SCAN, with Bader's analysis of the density", "program": "our DFT code", "known_error": "In our tests on over 100 crystals, our DFT code's and VASP's mean charges of an element differed by 0.01 e in the median, and by about 0.3 e at most, in perchlorates, where our DFT code's match a calculation with all the electrons."}, "notes": ["Sites are numbered by element in the order of the structure's list, and are given only where an element's atoms differ by 0.05 e or more.", "A Bader charge is not an oxidation state: in a salt it's usually smaller, and in an alloy it also counts how the atoms share the space.", "Our own script averages the atoms' charges, and gives any maximum of the density on a bond between two like atoms of a non-metal or metalloid to those atoms.", "Electrons between the atoms, as in an electride, count as an atom's unless the density has a maximum there."], "values": {"mean_charges_e": {"Y": 1.64, "Pd": -0.84, "In": -0.48, "Ge": -1.1}, "charges_of_unlike_sites_e": {"Ge1": -1.19, "Ge2": -1.01}, "mean_basin_volumes_Å3": {"Y": 16.0, "Pd": 21.0, "In": 28.2, "Ge": 23.7}}, "structure": {"cell": {"a": 15.818, "b": 4.249, "c": 7.153, "beta": 107.78}, "sites": [["Y", "4i", 0.3444, 0, 0.0763], ["Y", "4i", 0.4128, 0, 0.6197], ["Pd", "4i", 0.2191, 0, 0.6301], ["In", "2a", 0, 0, 0], ["Ge", "4i", 0.0621, 0, 0.6577], ["Ge", "4i", 0.1921, 0, 0.2386]], "relaxed_in": "r²SCAN", "starting_structure": "a calculated one, made by putting other elements into a structure from the Materials Project or the Crystallography Open Database and relaxing it with the learned potential PET-OMat"}, "ground_state": {"method": "r²SCAN", "program": "our DFT code", "energy_above_hull_meV_per_atom": 0, "magnetic_order": "none"}, "run_times": {"this_property": ["Our DFT code, r²SCAN single point with Bader charges (11 atoms, 432 k-points): 20 s on 16 vCPUs (AMD EPYC)."]}}